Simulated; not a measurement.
{"formula": "P2TeO7", "space_group": "P-1", "property": "band gap under pressure", "method": {"name": "r²SCAN, from cells of slightly less and more volume with the shape and atoms relaxed, at 0 K", "program": "dft", "known_error": "In our tests of r²SCAN on nine mostly stiff crystals without moments, the gap's dE/d ln V was on average 1.0 eV from the measured one and its dE/dP 7 meV per GPa, though a soft crystal's error per GPa can be many times that."}, "notes": ["The slopes leave out spin–orbit coupling, which can change them.", "The remaining notes are on the crystal's structure and ground state.", "The gap in r²SCAN is typically 20 to 30% too narrow, by our tests.", "With spin–orbit coupling a gap in r²SCAN is usually too narrow, so it needn't be nearer the real one than the gap without."], "caution": "Some of these results are doubtful; see the notes after them.", "structure": {"cell": {"a": 4.981, "b": 6.706, "c": 8.3, "alpha": 79.11, "beta": 90.04, "gamma": 94.66}, "sites": [["P", "2i", 0.2577, 0.1721, 0.1196], ["P", "2i", 0.1944, 0.4915, 0.2999], ["Te", "2i", 0.2673, 0.1612, 0.7282], ["O", "2i", 0.0906, 0.3243, 0.4332], ["O", "2i", 0.04, 0.8917, 0.8764], ["O", "2i", -0.0105, 0.6368, 0.2163], ["O", "2i", 0.2996, 0.3997, 0.147], ["O", "2i", 0.3922, 0.1876, 0.9486], ["O", "2i", 0.412, 1.038, 0.2496], ["O", "2i", 0.4466, 0.6158, 0.3477]], "relaxed_in": "r²SCAN", "starting_structure": "a guess, made by putting other elements into another crystal's structure, and relaxing or resizing it with learned potentials"}, "values": {"gap_slope_with_pressure_meV_per_GPa": null, "gap_slope_with_log_volume_eV": -0.08, "least_direct_gap_slope_with_log_volume_eV": -0.45, "hydrostatic_bulk_modulus_GPa": null}, "ground_state": {"method": "r²SCAN", "program": "dft", "energy_above_hull_meV_per_atom": 0, "band_gap_eV": 4.56, "band_gap_with_spin_orbit_eV": 4.43, "magnetic_order": "none"}, "notes_on_the_results": {"notes": ["With 2% less and more volume (steps of 0.02 in ln V), and the shape and atoms relaxed, the pressure changes by +0.47 and −0.41 GPa, which is a bulk modulus of 22.0 GPa. Each 1% of volume changes a by 0.31%, b by 0.18% and c by 0.59%, and the angles too. Since layers, chains and molecules are too easily squeezed without dispersion forces, that modulus can't be trusted, and nor can a slope per GPa, so neither counts as a result.", "The r²SCAN gap changes by +2 meV when squeezed and by −1 meV when stretched, so dE/d ln V is −0.08 eV and dE/dP is 3.8 meV per GPa.", "The least direct gap changes by +8 meV when squeezed and by −10 meV when stretched, so its dE/d ln V is −0.45 eV and its dE/dP is 20.3 meV per GPa.", "A slope of under 1 eV in the volume is within the method's error, so even its sign is unsure.", "The remaining notes are on the crystal's structure and ground state.", "The crystal's relaxation moved far from the starting structure."]}, "run_times": {"this_property": ["r²SCAN relaxation in a fixed cell, 11 runs (20 atoms, 160 k-points): from 17 s (1 step) to 72 s (8 steps) on 16 vCPUs (AMD EPYC), summing to 8.7 min.", "r²SCAN single point with band energies, 3 runs (20 atoms, 36 k-points, bands at 83 k-points): 11 s each on 16 vCPUs (AMD EPYC), summing to 33 s.", "Together these used 2.5 vCPU-hours."]}}